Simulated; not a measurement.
{"formula": "TiVGe", "space_group": "P4/nmm", "property": "magnetic moments under pressure", "method": {"name": "r²SCAN, from cells of slightly less and more volume with the shape and atoms relaxed, at 0 K", "program": "dft", "known_error": "In our tests of r²SCAN on three strongly magnetic metals, the net moment's fall with pressure was within 12% of the measured one in two of them, but three times too small in YFe₂, and in 29 crystals whose d ln m/d ln V was 1 or more, another meta-GGA found no magnetic order in half, and typically differed by a factor of two in the rest."}, "caution": "Some of these results are doubtful; see the notes after them.", "structure": {"origin_choice": 2, "cell": {"a": 3.575, "c": 7.046}, "sites": [["Ti", "2c", 0.25, 0.25, 0.3621], ["V", "2a", 0.75, 0.25, 0], ["Ge", "2c", 0.25, 0.25, 0.7352]], "relaxed_in": "r²SCAN", "starting_structure": "a calculated one from the Alexandria database"}, "values": {"log_moment_slope_with_log_volume": 13.4, "hydrostatic_bulk_modulus_GPa": 147}, "ground_state": {"method": "r²SCAN", "program": "dft", "energy_above_hull_meV_per_atom": 0, "magnetic_order": "antiferromagnetic", "kind_of_order_is_decided_in_this_method": false}, "notes_on_the_results": {"notes": ["With 2% less and more volume (steps of 0.02 in ln V), and the shape and atoms relaxed, in the same magnetic order, the pressure changes by +3.08 and −2.79 GPa, which is a bulk modulus of 147 GPa. Each 1% of volume changes a by 0.36% and c by 0.28%.", "The integral of the spin density's size, which is 0.21 μB per atom, changes by −27.94% when squeezed and by +25.60% when stretched, so d ln m/d ln V is 13.39.", "In this method a strain lowers the structure's energy, so it is mechanically unstable, and these results are for it with its symmetry kept.", "The remaining notes are on the crystal's structure and ground state.", "The magnetic order is undecided, since the lowest states are too close to rank with confidence. Only some starts reach its moments, and DFT often gives such a metal moments that the real one lacks, so this one's may not be real."]}, "run_times": {"this_property": ["r²SCAN relaxation in a fixed cell, 6 runs (12 atoms, 484 k-points, spin-polarised): from 15 s (1 step) to 43 s (4 steps) on 16 vCPUs (AMD EPYC), summing to 2.9 min."]}}